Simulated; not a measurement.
{"formula": "ScMgPt6", "space_group": "P4/mmm", "property": "relaxed structure and formation energy", "method": {"name": "r²SCAN", "program": "our DFT code", "known_error": "On alloys and other crystals with few anions or none in our tests, it missed measured formation enthalpies by 0.05 eV per atom and volumes by 1.5% on average. Its competing phases and elements may have used any of our builds. Put on one zero, their energies agreed within 0.13 meV per atom in nine of ten, but about one magnetic run in fifty ended in another state."}, "notes": ["A learned potential took the relaxation's first steps, and DFT finished it. No distortion of lower symmetry was looked for, except any that an order of spins or orbitals brings, so the crystal may be unstable against one.", "The values with spin–orbit coupling rest on a further run, with no atom moved. All the others leave it out. In our tests on six compounds, our DFT code and VASP differed by 0.01 eV per atom on average in the coupling's effect on the formation energy.", "The hull is built from a list of measured and predicted phases of these elements, in the same method. Most of those were relaxed by a learned potential and then loosely by DFT, which in a few left the potential's cell as it was.", "In our tests the cohesive energies of 22 transition metals missed by 0.4 eV per atom on average, and a compound carries its elements' errors in proportion.", "The states at the Fermi level are averaged over about 0.1 eV.", "A label such as Pt1 counts that element's sites, in the structure's order.", "The formation energy is relative to hcp Sc (ferromagnetic in r²SCAN, unlike the real metal; the moments lower that metal by about 40 meV per Sc atom), hcp Mg and fcc Pt.", "Our list of phases has no other structure of this formula, so none was compared."], "values": {"formation_energy_eV_per_atom": -0.877, "energy_above_hull_meV_per_atom": 0, "cohesive_energy_eV_per_atom": 5.85, "band_gap_eV": 0.0, "states_at_fermi_level_per_eV_per_atom": 0.82, "unenhanced_sommerfeld_coefficient_mJ_per_K2_per_mol_of_atoms": 1.94, "density_g_per_cm3": 16.67, "volume_Å3_per_atom": 15.44, "magnetic_order": "none", "formation_energy_with_spin_orbit_eV_per_atom": -0.846, "band_gap_with_spin_orbit_eV": 0.0, "states_at_fermi_level_with_spin_orbit_per_eV_per_atom": 0.77, "dimensions_of_bonding": 3, "is_polar": false, "nearest_neighbours_Å": {"Mg–Pt": 2.78, "Pt–Pt": 2.78, "Sc–Pt": 2.8}, "neighbours": {"Sc": "12 Pt (4 at 2.80 and 8 at 2.81 Å) [cuboctahedron]", "Mg": "12 Pt (8 at 2.78 and 4 at 2.80 Å) [cuboctahedron]", "Pt1": "4 Sc at 2.80 Å and 8 Pt at 2.81 Å [cuboctahedron]", "Pt2": "8 Pt at 2.78 Å and 4 Mg at 2.80 Å [cuboctahedron]", "Pt3": "2 Mg at 2.78 Å, 8 Pt (2 at 2.78, 4 at 2.80 and 2 at 2.81 Å) and 2 Sc at 2.81 Å [cuboctahedron]"}, "shortest_distances_of_other_pairs_Å": {"Sc–Mg": 3.94, "Sc–Sc": 3.96, "Mg–Mg": 3.96}, "lowest_mixture_of_other_formulas": [{"formula": "Sc2MgPt9", "space_group": "P4/mmm", "share_of_atoms": 0.5, "formation_energy_eV_per_atom": -0.956, "structure_is_from": "Alexandria"}, {"formula": "ScMg2Pt9", "space_group": "P4/mmm", "share_of_atoms": 0.5, "formation_energy_eV_per_atom": -0.791, "structure_is_from": "Alexandria"}], "energy_above_that_mixture_meV_per_atom": -4}, "structure": {"cell": {"a": 3.958, "c": 7.884}, "sites": [["Sc", "1a", 0, 0, 0], ["Mg", "1b", 0, 0, 0.5], ["Pt", "1c", 0.5, 0.5, 0], ["Pt", "1d", 0.5, 0.5, 0.5], ["Pt", "4i", 0, 0.5, 0.2526]], "relaxed_in": "r²SCAN", "before_relaxation": {"source": "a calculated one from the Alexandria database", "space_group": "P4/mmm", "cell": {"a": 3.987, "c": 7.951}, "sites": [["Sc", "1a", 0, 0, 0], ["Mg", "1b", 0, 0, 0.5], ["Pt", "1c", 0.5, 0.5, 0], ["Pt", "1d", 0.5, 0.5, 0.5], ["Pt", "4i", 0, 0.5, 0.2525]]}}, "notes_on_the_results": {"notes": ["The relaxed crystal is itself among the listed phases, one from Alexandria.", "No lower state came from starting with parallel or opposed spins."]}, "run_times": {"relaxation_and_ground_state": ["The learned potential PET-MAD, first guess at the structure, which DFT may not use (8 atoms): 13 s on 4 vCPUs (AMD EPYC).", "Our DFT code, r²SCAN single point, 11 runs (8 atoms): from 6 s (294 k-points, light settings) to 19 s (810 k-points) on 4 vCPUs (AMD EPYC), summing to 2.2 min.", "Our DFT code, r²SCAN relaxation (8 atoms, 294 k-points, 5 steps): 14 s on 4 vCPUs (AMD EPYC).", "Our DFT code, r²SCAN single point with band energies (8 atoms, 384 k-points, bands at 186 k-points): 19 s on 4 vCPUs (AMD EPYC).", "Our DFT code, r²SCAN single point with density of states (8 atoms, 144 k-points, 1,152-point k-mesh for the density of states): 15 s on 4 vCPUs (AMD EPYC).", "Our DFT code, r²SCAN+SOC single point with density of states (8 atoms, 144 k-points, 1,152-point k-mesh for the density of states): 16 s on 16 vCPUs (AMD EPYC).", "Together these used 17 vCPU-minutes."]}}